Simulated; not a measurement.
{"formula": "SrMg6Zn2", "space_group": "P4/mmm", "property": "orbital make-up of the electronic states", "method": {"name": "r²SCAN, with Löwdin's projections of the states", "program": "our DFT code", "known_error": "In our tests on 61 crystals, our DFT code and VASP agreed within 0.05 eV on a centre and 1 point on a share nine times in ten, but another choice of orbitals often changes a share by 10 to 60% of itself, and typically moves a centre by 0.1 eV, or by 0.3 for an early metal's d and 0.7 for a metal's p."}, "notes": ["Our DFT code projects the states on free atoms' orbitals, made orthogonal by Löwdin's method, and our own script averages over energy, so counts and shares are approximate.", "A shell's centre is the mean energy of the middle 80% of its filled states, over all its element's atoms, and its marks are the means around their 10% and 90% points. Its count includes its share of the bonds, so a formally empty shell has one too.", "In our tests against measurement (in arXiv:1505.05245 and arXiv:2007.11150), r²SCAN put the d states of Zn and Cd 1.6 to 3.2 eV too high.", "Energies are from the Fermi level, and states are counted down to −17 eV. A shell may have gaps between its marks, so its centre is a mean and needn't be a level. Weight in a distant band can pull a mark far out, and the centre too.", "Densities of states are of both spins, and are converged to about 5%, except beside narrow peaks and in dips. Those at the Fermi level are averaged over about 0.1 eV, so beside a steep edge they take in its tail.", "The empty d shell of Sr is projected on for the shares, and not for the counts.", "The d shell of Sr is wide enough to take in part of the neighbours' states, so its weight at the Fermi level can be too high."], "caution": "Some of these results are doubtful; see the notes after them.", "structure": {"cell": {"a": 4.526, "c": 10.271}, "sites": [["Sr", "1a", 0, 0, 0], ["Mg", "1b", 0, 0, 0.5], ["Mg", "1d", 0.5, 0.5, 0.5], ["Mg", "4i", 0, 0.5, 0.2844], ["Zn", "2h", 0.5, 0.5, 0.1229]], "relaxed_in": "r²SCAN", "starting_structure": "a calculated one from the Alexandria database"}, "values": {"filled_shells": {"Zn 3d": {"electrons_per_atom": 10.0, "centre_eV": -7.34, "lower_mark_eV": -7.6, "upper_mark_eV": -7.1}}, "states_at_the_fermi_level_per_eV_per_atom": 0.45, "mean_states_per_eV_per_atom_in_ranges_from_the_fermi_level": {"−1.5 to 0 eV": 0.44, "−0.3 to 0 eV": 0.46, "0 to 0.3 eV": 0.45, "0 to 1.5 eV": 0.41}, "shares_at_the_fermi_level_percent": {"Sr 4d": 21, "the rest": 79}, "states_at_the_fermi_level_per_eV_per_atom_of_its_element": {"Sr 4d": 0.86, "Zn 3d": 0.006}}, "ground_state": {"method": "r²SCAN", "program": "our DFT code", "energy_above_hull_meV_per_atom": 7, "magnetic_order": "none"}, "notes_on_the_results": {"notes": ["Within 1.5 eV of the Fermi level the density of states, per eV and atom and averaged over about 0.1 eV, is highest (0.48) at +1.35 eV. Within 1.5 eV of the Fermi level it is lowest (0.29) at +0.85 eV.", "The rest of the states lies in shells that aren't named, such as most elements' outer s, or in no orbital, as between the atoms. At the Fermi level it is so large that the named shells are a poor description. Most metals' empty p shells aren't projected on, so their neighbours' counts and shares take in part of that weight."]}, "run_times": {"this_property": ["Our DFT code, r²SCAN single point with density of states, 2 runs (9 atoms, 256 k-points, 1,575-point k-mesh for the density of states): 13 to 17 s each on 16 vCPUs (AMD EPYC).", "Of these, the runs added for the analysis of the shells (methods run: r²SCAN) used 3.5 vCPU-minutes.", "Of these, the runs added for the analysis of the Fermi level (methods run: r²SCAN) used 4.5 vCPU-minutes.", "A calculation may also rest on runs that weren't added for it."]}}